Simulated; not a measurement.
{"formula": "CrF3", "space_group": "R-3c", "property": "Bader charges", "method": {"name": "r²SCAN+U (U = 1 eV on Cr), with Bader's analysis of the density", "program": "our DFT code", "known_error": "In our tests on over 100 crystals, our DFT code's and VASP's mean charges of an element differed by 0.01 e in the median, and by about 0.3 e at most, in perchlorates, where our DFT code's match a calculation with all the electrons."}, "notes": ["A Bader charge is not an oxidation state: in a salt it's usually smaller, and in an alloy it also counts how the atoms share the space.", "Our own script averages the atoms' charges, and gives any maximum of the density on a bond between two like atoms of a non-metal or metalloid to those atoms.", "The remaining notes are on the crystal's structure and ground state.", "In our tests on five chlorides and bromides, the gap in r²SCAN with a U was up to 1.5 eV too narrow. We have tested no fluoride, whose gap may be several eV too narrow.", "r²SCAN+U can choose the wrong magnetic order, or give one to a crystal that really has none."], "caution": "The crystal's structure or ground state is in some doubt; see the notes after the results.", "values": {"mean_charges_e": {"Cr": 2.11, "F": -0.7}, "mean_basin_volumes_Å3": {"Cr": 7.5, "F": 13.0}}, "structure": {"cell": {"a": 4.918, "c": 13.295}, "sites": [["Cr", "6b", 0, 0, 0], ["F", "18e", 0.3688, 0, 0.25]], "relaxed_in": "r²SCAN+U (U = 1 eV on Cr)", "starting_structure": "a measured one from the Crystallography Open Database"}, "ground_state": {"method": "r²SCAN+U", "program": "our DFT code", "energy_above_hull_meV_per_atom": 0, "magnetic_order": "antiferromagnetic"}, "notes_on_the_results": {"notes": ["The remaining notes are on the crystal's structure and ground state.", "In rougher runs, whose k-points may differ, another magnetic order has nearly the lowest one's energy, and a gap in r²SCAN+U that is about 0.5 eV narrower."]}, "run_times": {"this_property": ["Our DFT code, r²SCAN+U single point with Bader charges (8 atoms, 432 k-points, spin-polarised): 16 s on 4 vCPUs (AMD EPYC)."]}}